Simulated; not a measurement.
{"property": "migration barrier of a dopant or an impurity", "host": "ZrSiO4", "host_structure": "zircon-type", "guest": "Ni", "defect": "interstitial Ni", "charge": 0, "unpaired_electrons": 0, "choice_of_charge": "A rough first look in r²SCAN tried the charges +2, +1 and 0. This one was taken as the lowest of those over part of the gap. It needn't be the stable one at a given Fermi level.", "definition": "The highest point of the lowest path that was found on which the guest can travel without end in at least one direction, counted from the defect's lowest form (a form is a relaxed local minimum), at a fixed charge and spin. As for diffusion in equilibrium, the path needn't pass through that form, though a guest that starts there has to get out of it first. The guest may take a host atom's site while that atom stays beside it (within 3.3 Å for the lowest form, unless the path has a lower one, and about 4.7 Å on the way, or 0.3 Å more in the larger cell). It leaves out the energy to form the defect, and any trapping at others.", "method": "Plane-wave PAW DFT in our DFT code, on the host's r²SCAN lattice, with the supercell fixed and all atoms free. Forms were relaxed from many starts and joined by climbing-image elastic bands, in r²SCAN at 420 eV, in 96 sites with one mean-value k-point. The search then went on from its low forms and hops in 324 sites with the Γ point. In all it took 63 relaxations and 56 bands in r²SCAN. r²SCAN's barrier is from single points on the deciding structures, at 520 eV with one mean-value k-point. HSE06's adds to each of those the change from r²SCAN to HSE06 in the 96-site cell, where both relaxed the forms and the bands. HSE06 had no search of its own. The barrier has no spin polarisation. Single points at 420 eV, with the searches' k-points, then tested the lowest form and the highest saddle against r²SCAN's triplet and, if that lay under 2.5 eV above, against a start with opposite spins. Warnings about magnetism can come from those. There is no zero-point, thermal, spin–orbit or added dispersion term.", "known_errors": "Against measured barriers of interstitials, r²SCAN missed 13 in covalent semiconductors, mostly silicon, by 0.11 eV on average (at worst 0.75 too low); 5 of H, Li and He in TiO₂, SnO₂ and In₂O₃ by 0.42 eV on average (at worst 1.15 too low); and 10 loosely measured ones, most in nitrides, by 0.43 eV on average (at worst 1.15 too low). HSE06 did about as well. None was of a halogen or in HfO₂, ZrO₂ or Al₂O₃, and a measured barrier can include trapping or be along a harder direction. The search can miss a lower form or path. A second one, with other random starts and twice the effort, moved 3 of 97 barriers by over 0.1 eV. VASP, on the same structures, came within 0.02 eV of 18 r²SCAN barriers of closed-shell defects in hosts with a gap, on average, and 0.11 at worst.", "migration_barrier_eV": {"r2SCAN": 0.04, "HSE06": 0.04}, "r2SCAN_barrier_is_for_travel": "along [0 0 1]", "directions": {"about": "These are r²SCAN's as relaxed, and those by extent count from form A. Directions and planes are in the conventional cell, and stand for their equivalents, which together may span more dimensions than one path does. All but the lowest had a lighter search, and so are upper bounds.", "r2SCAN_barriers_by_extent_of_travel_eV": {"along [0 0 1]": 0.04, "in all three dimensions": 2.24}}, "path": {"about": "Structures and energies here are r²SCAN's as relaxed, before the final single points, and energies count from form A. A letter stands for all of a form's copies by symmetry, and a hop may be taken either way. Up to five of the lowest forms are listed, with those on the path. Other atoms than those named may lie well off their sites.", "forms": {"A": {"r2SCAN_energy_eV": 0.0, "is": "Ni between the sites. Nearest to the guest are 3 O at 1.89 to 2.03 Å and 1 O at 2.33 Å."}, "B": {"r2SCAN_energy_eV": 0.0, "is": "Ni between the sites. Nearest to the guest are 2 O at 1.84 to 1.92 Å, 1 O at 2.21 Å and 1 Si at 2.28 Å."}}, "hops": [{"hop": 1, "between": ["A", "B"], "largest_moves": "Ni by 0.8 Å", "r2SCAN_energies_along_it_eV": [0.0, 0.02, 0.03, 0.02, 0.0]}, {"hop": 2, "between": ["B", "B"], "largest_moves": "Ni by 1.3 Å", "r2SCAN_energies_along_it_eV": [0.0, 0.02, 0.04, 0.02, 0.0], "is_the_highest": true}, {"hop": 3, "between": ["B", "B"], "largest_moves": "Ni by 0.4 Å", "r2SCAN_energies_along_it_eV": [0.0, 0.01, 0.02, 0.01, 0.0]}], "a_sequence_of_hops_that_repeats": [1, 2, 3, 1], "at_the_highest_saddle": "Nearest to the guest are 2 O at 1.93 Å and 2 O at 2.14 Å."}, "r2SCAN_as_relaxed_by_sites_in_the_supercell_eV": {"96": 0.04, "324": 0.04, "96, for the larger cell's form and saddle": 0.04}, "structures": {"about": "The cells are the host's r²SCAN ones. The atoms are those within 4.5 Å of the guest, in Å from it, as r²SCAN relaxed them. The saddle needn't lie beside the lowest form.", "space_group": "I4_1/amd (141)", "conventional_cell_ang": [[6.624, 0.0, 0.0], [0.0, 6.624, 0.0], [0.0, 0.0, 5.988]], "supercell_ang": [[-9.935, 9.935, 8.982], [9.935, -9.935, 8.982], [9.935, 9.935, -8.982]], "lowest_form": ["Ni 0.00 0.00 0.00", "O -0.17 1.74 0.73", "O -1.59 -0.71 -0.89", "O 1.92 -0.62 -0.25", "O -0.24 -1.94 1.28", "Si -1.49 -1.93 0.21", "Zr -1.44 1.53 -1.31", "O 0.69 1.65 -1.75", "Zr 1.94 1.56 0.21", "Si -1.45 1.51 1.72", "O 1.91 0.27 2.13", "Si 1.89 -1.86 -1.31", "O 0.66 -1.84 -2.36", "O -2.64 1.50 0.63", "O -1.41 0.27 2.76", "Zr 1.90 -1.84 1.72", "O -1.40 0.27 -3.21", "O -2.67 -1.89 1.31", "O -1.45 -3.12 -0.88", "O 1.89 -3.06 -0.22", "Zr -1.45 -1.85 -2.82", "Si 1.91 1.53 -2.80", "O 3.13 1.51 -1.73", "Zr -1.44 -1.84 3.21", "O 1.97 2.73 2.15", "O -1.45 3.61 -0.90", "Si 1.91 1.49 3.20", "O 0.67 -1.83 3.62", "O 1.92 3.64 -0.20", "O -1.49 2.71 2.82", "O -3.54 1.48 -1.72", "O 1.88 0.28 -3.85", "O 3.11 -1.85 -2.38", "O 4.03 1.47 0.62", "O -1.44 2.72 -3.24"], "highest_saddle": ["Ni 0.00 0.00 0.00", "O -1.81 0.47 0.46", "O 0.48 -1.81 -0.46", "O 0.51 1.78 -1.07", "O 1.78 0.51 1.07", "Zr -1.70 -1.70 0.00", "Si 1.76 1.76 0.00", "O -1.76 -0.42 -1.97", "O -0.42 -1.76 1.97", "Zr -1.67 1.67 -1.51", "Zr 1.67 -1.67 1.51", "Si -1.66 1.72 1.52", "Si 1.72 -1.67 -1.52", "O -0.42 1.67 2.56", "O 1.67 -0.42 -2.56", "O -1.63 2.90 0.42", "O 2.91 -1.63 -0.42", "O 1.72 2.94 1.09", "O 2.94 1.72 -1.09", "O 1.66 -0.42 3.41", "O -0.42 1.66 -3.41", "Si -1.65 -1.67 3.01", "Si -1.67 -1.65 -3.01", "Zr 1.69 1.69 3.01", "Zr 1.69 1.69 -3.01", "O -2.88 -1.68 1.94", "O -1.68 -2.88 -1.94", "O -3.79 -1.64 -0.41", "O -1.64 -3.79 0.41", "O -2.87 1.72 2.60", "O 1.72 -2.87 -2.60", "O -3.75 1.70 -1.09", "O 1.70 -3.75 1.09", "O -1.64 -0.43 4.06", "O -0.43 -1.65 -4.06"]}, "warnings_in_any_run_including_those_set_aside": {"cutoff_below_recommended": "The cutoff of 420 eV is below the recommended 500 eV.", "changed_orbitals": "An atom's p, d or f electrons moved to other orbitals or atoms between two SCF runs.", "neb_end_point": "The last end point is at least 0.006 eV higher than another geometry on the same side of the energy maximum, so the barrier from this end point is underestimated.", "lost_moment": "An atom or the cell lost its initial magnetic moment."}, "run_times": ["a first look at one charge, with several r²SCAN relaxations side by side, in our DFT code (97 atoms): 345 s on 16 vCPUs (AMD EPYC).", "a stretch of the search, which is many r²SCAN relaxations and elastic bands, in our DFT code, 2 runs (97 to 325 atoms): 3,490 to 5,025 s each on 16 vCPUs (AMD EPYC).", "r²SCAN single point, in our DFT code, 2 runs (97 atoms): 21 to 24 s each on 16 vCPUs (AMD EPYC).", "r²SCAN single point, at the higher cutoff and on the finer mesh, in our DFT code, 3 runs (325 atoms): 112 to 155 s each on 16 vCPUs (AMD EPYC).", "relaxations in r²SCAN and then in HSE06, in our DFT code (97 atoms): 124 s on 16 vCPUs (AMD EPYC).", "elastic bands in r²SCAN and then in HSE06, with their ends' relaxations, in our DFT code, 2 runs (97 atoms): 374 to 699 s each on 16 vCPUs (AMD EPYC).", "HSE06 single point, in our DFT code (97 atoms): 88 s on 16 vCPUs (AMD EPYC).", "r²SCAN single points that test a closed shell against spin-polarised states, in our DFT code (325 atoms): 595 s on 16 vCPUs (AMD EPYC).", "r²SCAN and HSE06 single points that test a closed shell against spin-polarised states, in our DFT code, 2 runs (97 atoms): 422 to 540 s each on 16 vCPUs (AMD EPYC)."]}